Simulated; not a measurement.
{"formula": "MgSc3Hf2N6", "space_group": "C2/m", "property": "orbital make-up of the electronic states", "method": {"name": "r²SCAN, with Löwdin's projections of the states", "program": "our DFT code", "known_error": "In our tests on 61 crystals, our DFT code and VASP agreed within 0.05 eV on a centre and 1 point on a share nine times in ten, but another choice of orbitals often changes a share by 10 to 60% of itself, and typically moves a centre by 0.1 eV, or by 0.3 for an early metal's d and 0.7 for a metal's p."}, "notes": ["Our DFT code projects the states on free atoms' orbitals, made orthogonal by Löwdin's method, and our own script averages over energy, so counts and shares are approximate.", "A shell's centre is the mean energy of the middle 80% of its filled states, over all its element's atoms, and its marks are the means around their 10% and 90% points. Its count includes its share of the bonds, so a formally empty shell has one too.", "What a shell has below the lowest energy that is counted, as in the 2s bands of N, O and F, is left out, so its count can be short.", "Energies are from the Fermi level, and states are counted down to −12 eV. A shell may have gaps between its marks, so its centre is a mean and needn't be a level. Weight in a distant band can pull a mark far out, and the centre too.", "Densities of states are of both spins, and are converged to about 5%, except beside narrow peaks and in dips. Those at the Fermi level are averaged over about 0.1 eV, so beside a steep edge they take in its tail.", "The rest of the states lies in shells that aren't named, such as most elements' outer s, or in no orbital, as between the atoms. Most metals' empty p shells aren't projected on, so their neighbours' counts and shares take in part of that weight.", "The d shell of Sc is wide enough to take in part of the neighbours' states, so its weight in the filled states and at the Fermi level can be too high.", "These states are calculated without spin–orbit coupling, which would split Hf 5d."], "values": {"filled_shells": {"Sc 3d": {"electrons_per_atom": 1.5, "centre_eV": -4.11, "lower_mark_eV": -6.1, "upper_mark_eV": -1.5}, "Hf 5d": {"electrons_per_atom": 2.1, "centre_eV": -4.82, "lower_mark_eV": -6.5, "upper_mark_eV": -2.1}, "N 2p": {"electrons_per_atom": 4.3, "centre_eV": -4.3, "lower_mark_eV": -6.1, "upper_mark_eV": -2.7}}, "states_at_the_fermi_level_per_eV_per_atom": 0.13, "mean_states_per_eV_per_atom_in_ranges_from_the_fermi_level": {"−1.5 to 0 eV": 0.055, "−0.3 to 0 eV": 0.11, "0 to 0.3 eV": 0.15, "0 to 1.5 eV": 0.21}, "shares_at_the_fermi_level_percent": {"Sc 3d": 47, "Hf 5d": 34, "N 2p": 16, "the rest": 3}, "states_at_the_fermi_level_per_eV_per_atom_of_its_element": {"Sc 3d": 0.24, "Hf 5d": 0.26, "N 2p": 0.041}}, "structure": {"cell": {"a": 13.811, "b": 3.179, "c": 6.356, "beta": 103.4}, "sites": [["Mg", "2a", 0, 0, 0], ["Sc", "2c", 0, 0, 0.5], ["Sc", "4i", 0.3372, 0, 0.165], ["Hf", "4i", 0.3374, 0, 0.6733], ["N", "4i", 0.1676, 0, 0.0884], ["N", "4i", 0.1676, 0, 0.5795], ["N", "4i", 0.4975, 0, 0.7453]], "relaxed_in": "r²SCAN", "starting_structure": "a calculated one from the Alexandria database"}, "ground_state": {"method": "r²SCAN", "program": "our DFT code", "energy_above_hull_meV_per_atom": 18, "magnetic_order": "none"}, "notes_on_the_results": {"notes": ["Within 1.5 eV of the Fermi level the density of states, per eV and atom and averaged over about 0.1 eV, is highest (0.32) at the upper end of that range. Within 1.5 eV of the Fermi level it is lowest (0.004) at the lower end of that range."]}, "run_times": {"this_property": ["Our DFT code, r²SCAN single point with density of states (12 atoms, 726 k-points, 4,851-point k-mesh for the density of states): 92 s on 16 vCPUs (AMD EPYC)."]}}